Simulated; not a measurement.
{"formula": "CrRh7", "space_group": "Fm-3m", "property": "electric field gradients and quadrupole couplings", "method": {"name": "r²SCAN", "program": "dft", "known_error": "In our tests on 74 crystals, none a known magnet or with a U, 83 quadrupole couplings lay typically 10% from the measured ones, but small ones can be far off, and in four salts with nearly degenerate d orbitals Fe's Mössbauer splittings were mostly 1.6 to 3 times too large."}, "notes": ["The gradients are for atoms at rest. Vzz is the tensor's principal value of largest size. A site's number counts its element's sites in the structure's order.", "The gradients are those of the magnetic state, whose order, uneven filling of the orbitals or slight distortion can give a site a gradient or an asymmetry that the structure's symmetry forbids. Where it makes a site's atoms differ, the largest is given.", "The remaining notes are on the crystal's structure and ground state.", "r²SCAN can give a metal moments that are too large, or that the real one lacks, and can choose the wrong order."], "caution": "Some of these results are doubtful; see the notes after them.", "values": {"sites": {"Cr": {"Vzz_1e21_V_per_m2": 0.0}, "Rh1": {"Vzz_1e21_V_per_m2": 0.0}, "Rh2": {"Vzz_1e21_V_per_m2": -1.08, "asymmetry": 0.87, "Vzz_axis": "along ⟨100⟩"}}}, "structure": {"cell": {"a": 7.591}, "sites": [["Cr", "4a", 0, 0, 0], ["Rh", "4b", 0.5, 0.5, 0.5], ["Rh", "24d", 0, 0.25, 0.25]], "relaxed_in": "r²SCAN", "starting_structure": "a calculated one from the Alexandria database"}, "ground_state": {"method": "r²SCAN", "program": "dft", "energy_above_hull_meV_per_atom": 0, "magnetic_order": "ferromagnetic"}, "notes_on_the_results": {"notes": ["By Löwdin's projections, Rh2's d orbitals hold 8.19 electrons, and dxy + dx²−y² − (dxz + dyz)/2 − dz² is +0.03, with z along the axis of Vzz. These counts move charge from anions to cations, so they compare only between sites with like neighbours, and to about 0.03 electron. A positive imbalance makes Vzz more positive, but uneven p orbitals, which aren't counted, often outweigh it.", "Where the asymmetry is near 1, Vzz's sign and axis say little."]}, "run_times": {"this_property": ["r²SCAN single point with electric field gradients (8 atoms, 15×15×15 k-mesh, spin-polarised): 22 s on 16 vCPUs (AMD EPYC).", "r²SCAN single point with electric field gradients (8 atoms, 12×12×12 k-mesh, spin-polarised): 48 s on 4 vCPUs (AMD EPYC).", "r²SCAN single point (8 atoms, 9×9×9 k-mesh, spin-polarised): 19 s on 4 vCPUs (AMD EPYC).", "Together these used 10 vCPU-minutes."]}}